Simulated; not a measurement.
{"title": "Electromigration: the electrons' wind on dissolved Mg as it jumps into a vacancy of Au", "method": "Plane-wave PAW DFT, at 570 eV with a Fermi–Dirac smearing of 0.1 eV and no spin–orbit coupling, in a cell of 64 sites at the cold lattice. r²SCAN relaxed this named jump's ends, from shaken starts, and its path, by a nudged elastic band of five images, and searched its start and top for lower electronic states. Other routes through the crystal weren't searched here. On a spline through that band, and with no further relaxation, 9 images (half of them by symmetry) gave self-consistent Hamiltonians on 4×4×4 k-points, which the program projected on s, p and d orbitals on 2×2×2. The highest energy is that of a parabola through the top three. The wind is from our own script, and not from that program. It sets each Hamiltonian into the infinite crystal, solves for the scattered waves at the Fermi level (broadened by 0.06 eV) to all orders, fills them as a current would with one relaxation time for all, and sums their work on the atom and its yielding neighbours. Between images it interpolates the Hamiltonians by a cubic, and takes more points of that wherever the force peaks. PBEsol, RPBE and LAK take the same path, scaled to each one's own volume of the crystal, and start from the same spin state. This is a jump in the bulk, whereas atoms in a thin line mostly move along its boundaries and faces. LAK's energies aren't given.", "our tests": "From cells of 64 sites to ones of 108 or 125, r²SCAN's K changed by 1 to 11% for the own atoms of Al, Cu and Mo, by 9 µΩ·cm (over half of a value near zero) for Rh's, and by 40% for Ni in NiAl. From about 100 sites to twice as many, it changed by 7% for that jump and by 4% for one of Al in CuAl2. Twice as many images changed it by 2% or less for Mn in Cu and Nb in Al3Nb, by 3 and 12 µΩ·cm (17% and nearly all, of values near zero) for Ir in IrAl and Rh in RhSi, and by 6 to 48% for Co in Cu, Rh, Ir, W and Co2Si, whose electronic state seems to switch on the way. A band of 11 images changed it by at most 5% in five crooked jumps, and twice the broadening raised Mo's by 11%. On unrelaxed jumps in PBEsol, a rough second route through the program's own linear response gave the force at the top within about 15% in Cu and Al and 35% in Mo. The single relaxation time is untested, and matters most where electrons and holes nearly cancel.", "lab check": "This method missed its lab check. Against 14 firmly measured effective charges times resistivities, nearly all in noble or simple metals, the main method had the wrong sign in 1 (sodium, whose cold cell distorted), and erred by a factor of 1.7 on average, with a wrong sign counted as tenfold. Against 14 less certain ones it had the wrong sign in 4, and the factor was 3.3. In transition metals its sign was wrong in 3 of 4. Most measurements include the direct force, and laboratories differ severalfold. We found none for Ru, Mo, Rh, Ir, W or a compound.", "host": {"formula": "Au", "structure": "fcc", "space group": "Fm-3m (225)", "a, b and c in r²SCAN, Å": [4.124, 4.124, 4.124]}, "jump": {"sites": "from the Au site to another", "length, Å": 2.92, "in units of a, b and c": [0.0, 0.5, 0.5]}, "result": {"about": "K is the current's work over the whole jump, divided by the jump's length, the charge e and the current density. It's negative where the atom is pushed along the electrons' flow, towards the anode, and K over the metal's resistivity is the wind's part of this jump's effective charge Z*. The field's direct force isn't in it. An element's measured Z* combines all the jumps that carry it through the crystal, and a solute's also has the flow of vacancies around it.", "the wind's coefficient K, in µΩ·cm, for a current along the jump": {"r²SCAN": -5, "PBEsol": 0, "RPBE": -8, "LAK": -22}, "K with the Fermi level 0.05 eV lower and higher, in r²SCAN": [-5, -6], "direction": "The direction is uncertain, as a value lies within 20 µΩ·cm of zero or changes sign with the Fermi level.", "the size of its mean force at 10 MA/cm², in r²SCAN, eV/µm": 0.005, "the highest energy over the start, with no current, eV": {"r²SCAN": 0.43, "PBEsol": 0.49, "RPBE": 0.44}, "rates": {"about": "The common logarithm of (kT/h) exp(−E/kT), per second, for this jump once the vacancy is there, with the highest energy as E. The prefactor is assumed, so it may be a power of ten or two off. In our tests, larger cells changed such barriers by up to 7%, or by up to about 2.5 powers of ten at 105 °C.", "105 °C": {"r²SCAN": 7.2, "PBEsol": 6.4, "RPBE": 7.0}, "400 °C": {"r²SCAN": 9.9, "PBEsol": 9.5, "RPBE": 9.9}}}, "along the path, in r²SCAN": {"the atom's progress along the jump at each image, Å": [0.09, 0.38, 0.72, 1.09, 1.46, 1.83, 2.2, 2.54, 2.83], "energy at each image, eV": [0.0, 0.07, 0.23, 0.37, 0.43, 0.37, 0.23, 0.07, 0.0], "K in each stretch between images, µΩ·cm": [-2, 0, -6, -13, -13, -6, 0, -2], "its nearest atoms in r²SCAN, Å": {"at the start": ["3 Au at 2.82", "1 Au at 2.83", "2 Au at 2.86", "3 Au at 2.92", "1 Au at 2.93", "1 Au at 2.95"], "at the top": ["2 Au at 2.63", "2 Au at 2.64", "4 Au at 3.08"]}, "the whole defect's resistivity, µΩ·cm per at.%": {"by our script, with Ziman's formula, along the jump": {"at the start": 2.35, "at the middle image": 2.55}, "at the start, as a mean over directions": {"by that formula": 3.11, "by the program's own solver, in r²SCAN": 2.96}}}, "series": ["The electrons' wind on dissolved Mg in conductors for wiring", "The electrons' wind on atoms that jump 2.92 Å into a vacancy of Au"], "structures, in r²SCAN": {"crystal": {"primitive vectors, Å": [[0.0, 2.0622, 2.0622], [2.0622, 0.0, 2.0622], [2.0622, 2.0622, 0.0]], "atoms, Å": ["Au 0 0 0"], "supercell, in primitive vectors": [[4, 0, 0], [0, 4, 0], [0, 0, 4]]}, "the jump's two sites, Å": [[0.0, 0.0, 0.0], [0.0, 2.0622, 2.0622]], "the atom and its nearest at the start, from its first site": ["Mg 0 0.06 0.061", "Au 2.013 2.038 0.047", "Au -2.011 0.049 2.039", "Au 2.014 0.044 2.041", "Au -2.014 2.043 0.043", "Au -0.001 -2.007 2.039", "Au 0.001 2.038 -2.009", "Au 2.045 0.007 -2.027", "Au -2.045 -2.029 0.01", "Au 2.044 -2.03 0.011", "Au -2.045 0.011 -2.031", "Au 0 -2.025 -2.024", "Au 0.001 0.057 4.063", "Au 0.002 4.062 0.055", "Au 4.126 0.003 0.007", "Au -4.126 0.005 0", "Au -0.004 -4.12 0.004", "Au 0.001 0.003 -4.12"], "the atom and its nearest at the top, from its first site": ["Mg 0 1.031 1.031", "Au 2.196 2.056 0.003", "Au -2.196 0.006 2.059", "Au 2.197 0.001 2.06", "Au -2.197 2.062 0.002", "Au -0.002 -1.901 1.969", "Au 0.002 3.963 0.093", "Au 0.001 1.967 -1.903", "Au -0.001 0.095 3.965", "Au -2.045 -1.995 0.007", "Au 2.045 4.057 2.055", "Au -2.044 4.059 2.055", "Au 2.044 -1.996 0.007", "Au -2.046 2.058 4.057", "Au 2.046 0.004 -1.994", "Au -2.046 0.01 -1.999", "Au 2.046 2.053 4.061", "Au 0 4.059 4.059", "Au 0 -1.997 -1.997"]}, "run_times": ["r²SCAN relaxation of the perfect crystal (1 atoms): 6 s on 8 vCPUs (AMD EPYC).", "r²SCAN relaxations and nudged elastic band in the DFT code (63 atoms): 1,728 s on 16 vCPUs (AMD EPYC 9R45).", "r²SCAN single points along a jump, with their models in local orbitals, in the DFT code (63 atoms): 1,347 s on 16 vCPUs (Intel Xeon Platinum 8488C).", "PBEsol stresses of the perfect crystal, for its volume, in the DFT code (1 atoms): 8 s on 8 vCPUs (AMD EPYC).", "PBEsol single points along a jump, with their models in local orbitals, in the DFT code (63 atoms): 689 s on 16 vCPUs (Intel Xeon 6975P-C).", "RPBE stresses of the perfect crystal, for its volume, in the DFT code (1 atoms): 7 s on 8 vCPUs (AMD EPYC).", "RPBE single points along a jump, with their models in local orbitals, in the DFT code (63 atoms): 554 s on 16 vCPUs (AMD EPYC).", "LAK stresses of the perfect crystal, for its volume, in the DFT code (1 atoms): 8 s on 8 vCPUs (AMD EPYC).", "LAK single points along a jump, with their models in local orbitals, in the DFT code (63 atoms): 531 s on 16 vCPUs (AMD EPYC).", "r²SCAN residual resistivity in the DFT code (63 atoms): 131 s on 16 vCPUs (Intel Xeon 6975P-C)."]}